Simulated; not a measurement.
{"formula": "CrMnCo2", "space_group": "P4/mmm", "property": "relaxed structure and formation energy", "method": {"name": "r²SCAN", "program": "dft", "known_error": "On magnetic metals in our tests, it missed measured formation enthalpies by 0.08 eV per atom and volumes by 2% on average. Its competing phases and elements may have used any of our builds. Put on one zero, their energies agreed within 0.13 meV per atom in nine of ten, but about one magnetic run in fifty ended in another state."}, "notes": ["A learned potential took the relaxation's first steps, and DFT finished it. No distortion of lower symmetry was looked for, except any that an order of spins or orbitals brings, so the crystal may be unstable against one.", "The hull is built from a list of measured and predicted phases of these elements, in the same method. Most of those were relaxed by a learned potential and then loosely by DFT, which in a few left the potential's cell as it was.", "In our tests the cohesive energies of 22 transition metals missed by 0.4 eV per atom on average, and a compound carries its elements' errors in proportion.", "The states at the Fermi level are averaged over about 0.1 eV.", "Our list of phases has no other structure of this formula, so none was compared.", "r²SCAN puts the magnetic metals Cr, Fe and Co too low in energy beside many of their compounds, so one that has been made can seem unstable, most of all where that element is among its competing phases. In our tests, the formation energies of CoSb, Co₂P, Zr₂Co, HfCo₂, FeGe, FeSi and Cr₃Si lay about 0.1 to 0.2 eV per atom above measured ones, but those of Pt's alloys with Cr or Fe (CrPt₃, FePt, FePt₃ and Fe₃Pt) lay about as far below.", "r²SCAN can give a metal moments that are too large, or that the real one lacks, and can choose the wrong order."], "caution": "Some of these results are doubtful; see the notes after them.", "values": {"formation_energy_eV_per_atom": 0.027, "energy_above_hull_meV_per_atom": 140, "cohesive_energy_eV_per_atom": 4.01, "band_gap_eV": 0.0, "states_at_fermi_level_per_eV_per_atom": 0.67, "unenhanced_sommerfeld_coefficient_mJ_per_K2_per_mol_of_atoms": 1.58, "density_g_per_cm3": 7.81, "volume_Å3_per_atom": 11.95, "magnetic_order": "ferrimagnetic", "kind_of_order_is_decided_in_this_method": true, "net_moment_μB_per_formula_unit": 2.78, "dimensions_of_bonding": 3, "is_polar": false, "nearest_neighbours_Å": {"Co–Co": 2.49, "Cr–Mn": 2.49}, "neighbours": {"Cr": "4 Mn at 2.49 Å and 8 Co at 2.61 Å [cuboctahedron]", "Mn": "4 Cr at 2.49 Å and 8 Co at 2.61 Å [cuboctahedron]", "Co": "4 Co at 2.49 Å, 4 Cr at 2.61 Å and 4 Mn at 2.61 Å [cuboctahedron]"}, "shortest_distances_of_other_pairs_Å": {"Cr–Cr": 3.52, "Mn–Mn": 3.52}, "lowest_mixture_of_other_formulas": [{"formula": "MnCo2", "space_group": "Cmmm", "share_of_atoms": 0.75, "formation_energy_eV_per_atom": -0.151, "structure_is_from": "our own calculations"}, {"formula": "Cr", "share_of_atoms": 0.25}], "energy_above_that_mixture_meV_per_atom": 140}, "structure": {"cell": {"a": 3.524, "c": 3.847}, "sites": [["Cr", "1a", 0, 0, 0], ["Mn", "1c", 0.5, 0.5, 0], ["Co", "2e", 0, 0.5, 0.5]], "relaxed_in": "r²SCAN", "before_relaxation": {"source": "a calculated one from the Alexandria database", "space_group": "P4/mmm", "cell": {"a": 3.526, "c": 3.533}, "sites": [["Cr", "1a", 0, 0, 0], ["Mn", "1c", 0.5, 0.5, 0], ["Co", "2e", 0, 0.5, 0.5]]}}, "notes_on_the_results": {"notes": ["In a separate calculation of its elastic constants at 0 K, a strain lowered the structure's energy, so it came out mechanically unstable. These values are for it undistorted.", "The formation energy is relative to antiferromagnetic bcc Cr, antiferromagnetic δ-Mn (lower in r²SCAN than its usual form) and ferromagnetic fcc Co (lower in r²SCAN than its usual form)."]}, "run_times": {"relaxation_and_ground_state": ["The learned potential PET-OMat, first guess at the structure, which DFT may not use (4 atoms): 10 s on 4 vCPUs (AMD EPYC).", "r²SCAN single point, 2 runs (4 atoms, spin-polarised): 43 s (200 k-points) and 1.8 min (972 k-points, light settings) on 4 vCPUs (AMD EPYC).", "r²SCAN relaxation, 2 runs (4 atoms, spin-polarised): 15 s (768 k-points, 4 steps) and 26 s (864 k-points, 9 steps) on 4 vCPUs (AMD EPYC).", "r²SCAN relaxation, 3 runs (spin-polarised): from 14 s (8 atoms, 432 k-points, 2 steps) to 19 s (8 atoms, 432 k-points, 8 steps) on 16 vCPUs (AMD EPYC), summing to 50 s.", "r²SCAN single point, 17 runs (spin-polarised, light settings): from 7 s (4 atoms, 972 k-points) to 27 s (8 atoms, 448 k-points) on 4 vCPUs (AMD EPYC), summing to 3.6 min.", "r²SCAN single point, 2 runs (8 atoms, spin-polarised): 9 s (8×8×8 k-mesh, light settings) and 15 s (900 k-points) on 16 vCPUs (AMD EPYC).", "r²SCAN single point with band energies (4 atoms, 4,312 k-points, bands at 382 k-points, spin-polarised): 12 s on 16 vCPUs (AMD EPYC).", "Together these used 51 vCPU-minutes."]}}